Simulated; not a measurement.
{"formula": "ErBiW2O9", "space_group": "Pnma", "property": "relaxed structure and ground state", "method": {"name": "HSEsol", "program": "our DFT code", "in_general": "The crystal is relaxed with density functional theory in our DFT code, a plane-wave PAW code, using HSEsol, a hybrid of PBEsol with a quarter of exact exchange at short range, with spin. DFT starts from a learned potential's guess (PET-MAD or PET-OMat) where that lies near the starting structure, and from the starting structure too where the guess goes far. A few collinear magnetic orders are tried wherever a moment survives, and the relaxation keeps the starting symmetry unless such an order lowers it. All this is at 0 K, for perfectly ordered crystals, without zero-point energy, spin–orbit coupling, a Hubbard U or long-range dispersion forces. Here r²SCAN relaxes each crystal first and searches its magnetic orders. HSEsol then relaxes it again on a coarser k-mesh, and its energy is corrected to the usual mesh by the change that r²SCAN shows between the two. In HSE06, where we tested it, that leaves an error of about 2 meV per atom in an insulator, and up to 20 in a metal. Where both functionals give a crystal no moments and a gap of over 0.15 eV, and r²SCAN shows that the coarser mesh displaces its structure, that is corrected in the same way.", "caveats": ["Holding 4f in the core can leave false steps in formation energy against La and Lu, which keep it in the valence. We haven't measured them in HSEsol. A frozen 4f shell overstates the lanthanides' contraction. In our r²SCAN tests against measured cells, insulators' volumes were typically 2% too large with Pr or Nd and 1 to 2% too small with Dy to Tm, against 0.5% too large with Y, La or Lu.", "Spin–orbit coupling, which is left out, may narrow this gap. In our tests on 266 insulators with bismuth, pooled over methods from PBE and r²SCAN to hybrids and G₀W₀, it took 0.45 eV off the gap in the median, and up to 1.7.", "HSEsol keeps HSE06's screening length, which HSE06's authors chose partly by its agreement with 13 solids' measured band gaps, and this crystal may have been among them.", "Our PAW files hold the 4f electrons of Er in the core, as those of a trivalent ion, so its 4f moments and levels are left out unless a method treats that shell by name."]}, "notes": ["Er is calculated as trivalent, with its 4f electrons held in the core, so their moment and levels are left out. Its PAW file is pslibrary's, regenerated by Quantum ESPRESSO 7.5's atomic code with an added f projector that was set by agreement with VASP.", "Holding 4f in the core can leave false steps in formation energy against La and Lu, which keep it in the valence. We haven't measured them in HSEsol. A frozen 4f shell overstates the lanthanides' contraction. In our r²SCAN tests against measured cells, insulators' volumes were typically 2% too large with Pr or Nd and 1 to 2% too small with Dy to Tm, against 0.5% too large with Y, La or Lu."], "structure": {"cell": {"a": 31.681, "b": 5.583, "c": 3.888}, "sites": [["Er", "4c", 0.1677, 0.25, 0.2366], ["Bi", "4c", 0.0275, 0.25, 0.7868], ["W", "4c", 0.2936, 0.25, 0.2928], ["W", "4c", 0.4201, 0.25, 0.7866], ["O", "4c", 0.2387, 0.25, 0.2294], ["O", "4c", 0.2977, 0.25, 0.7489], ["O", "4c", 0.4266, 0.25, 0.2454], ["O", "8d", 0.029, 0.5214, 0.2376], ["O", "8d", 0.114, 0.5015, 0.2362], ["O", "8d", 0.1789, 0.0287, 0.7325]], "relaxed_in": "HSEsol", "starting_structure": "a calculated one from the Materials Project", "before_relaxation": {"space_group": "Pnma", "cell": {"a": 32.713, "b": 5.749, "c": 3.916}, "sites": [["Er", "4c", 0.1672, 0.25, 0.2399], ["Bi", "4c", 0.0267, 0.25, 0.7732], ["W", "4c", 0.2934, 0.25, 0.2684], ["W", "4c", 0.42, 0.25, 0.7629], ["O", "4c", 0.2382, 0.25, 0.2359], ["O", "4c", 0.2977, 0.25, 0.7479], ["O", "4c", 0.4267, 0.25, 0.2486], ["O", "8d", 0.0294, 0.5198, 0.2442], ["O", "8d", 0.1143, 0.5002, 0.2429], ["O", "8d", 0.1787, 0.0309, 0.7379]]}}, "values": {"volume_Å3_per_atom": 13.22, "density_g_per_cm3": 8.58, "band_gap_eV": 4.03, "least_direct_gap_eV": 4.23, "magnetic_order_without_4f_moments": "none"}, "notes_on_the_results": {"notes": ["Relaxed ErBiW₂O₉: space group Pnma, 52 atoms in the primitive cell, 13.22 Å³ per atom, 8.58 g/cm³", "Neighbours: Er has 7 O at 2.21 to 2.34 Å [2 more O at 3.00 Å]. Bi has 6 O (2 at 2.20, 2 at 2.32 and 2 at 2.62 Å). W1 has 5 O (4 at 1.76 to 1.80 and 1 at 2.12 Å) [WO₅ trigonal bipyramid]. W2 has 6 O (3 at 1.77 to 1.80 and 3 at 2.06 to 2.11 Å) [WO₆ octahedron, uneven bonds, angles 76 to 103°]. O1 and O5 have 1 W at 1.76 to 1.77 Å and 1 Er at 2.21 to 2.25 Å. O2 and O3 have 2 W (1 at 1.78 to 1.80 and 1 at 2.11 to 2.12 Å) (168 to 172° apart). O4 has 1 W at 2.06 Å and 3 Bi (1 at 2.20, 1 at 2.32 and 1 at 2.62 Å). O6 has 1 W at 1.80 Å and 2 Er at 2.32 and 2.34 Å. The shortest Bi–W distance is 3.41 Å, Er–W 3.50 Å, Bi–Bi 3.68 Å, Er–Er 3.89 Å and W–W 3.89 Å.", "Formation energy: −2.386 eV per atom, from hcp Er (space group P6_3/mmc), rhombohedral Bi (space group R-3m), bcc W (space group Im-3m) and O₂ molecules.", "Magnetism: no moments. Er's 4f moment is left out, since its 4f electrons are held in the core.", "r²SCAN had relaxed the crystal to 13.57 Å³ per atom.", "Band gap (HSEsol): 4.03 eV, indirect, from a point near k = (0, 0.33, 0) to Γ. The least direct gap is 4.23 eV, at a point near k = (0, 0.23, 0). Spin–orbit coupling, which is left out, may narrow this gap. In our tests on 266 insulators with bismuth, pooled over methods from PBE and r²SCAN to hybrids and G₀W₀, it took 0.45 eV off the gap in the median, and up to 1.7. On this structure r²SCAN's gap is 3.19 eV, from a point near k = (0, 0.4, 0.5) to Γ, and its least direct gap is 3.44 eV. Here k is in the reciprocal axes of the conventional cell."]}, "run_times": {"this_calculation": ["The learned potential PET-OMat, first guess at the structure, which DFT may not use (52 atoms): 13 s on 4 vCPUs (AMD EPYC).", "Our DFT code, r²SCAN single point, 3 runs (52 atoms): from 27 s (20 k-points, spin-polarised) to 68 s (60 k-points) on 16 vCPUs, summing to 2.0 min.", "Our DFT code, r²SCAN single point (52 atoms, 12 k-points): 47 s on 4 vCPUs (Intel Xeon).", "Our DFT code, r²SCAN relaxation (52 atoms, 20 k-points, 10 steps): 31 s on 16 vCPUs (AMD EPYC).", "Our DFT code, HSEsol relaxation (52 atoms, 12 k-points, 8 steps): 34 min on 32 vCPUs (Intel Xeon).", "Our DFT code, r²SCAN single point with band energies, 2 runs (52 atoms, 20 k-points): 27 s (bands at 23 k-points) and 44 s (bands at 51 k-points) on 16 vCPUs (Intel Xeon).", "Our DFT code, HSEsol single point with band energies (52 atoms, 18 k-points, bands at 6 k-points): 17 min on 32 vCPUs (Intel Xeon).", "Together these used 28 vCPU-hours."]}}